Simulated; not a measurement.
{"formula": "Rh2MnAl", "space_group": "Fm-3m", "property": "surface energy and work function", "of": {"face": "(1 1 1)", "termination": "half a plane of Mn, with Rh at 0.88 Å beneath it as cut"}, "method": {"name": "r²SCAN on a slab", "program": "dft", "known_error": "In our r²SCAN tests on four faces of Fe and Ni, work functions were 0.25 to 1.0 eV too low, and Fe's mean surface energy matched measurement; other magnets' are untested."}, "notes": ["Those differ slightly, which adds to the error of any difference between the runs, and can by itself fail a check.", "The slab was started in the crystal's magnetic order, and no other was tried at the face.", "The surface stress is rough: in our test on one face of a metal, it went from 0.8 to 1.9 N/m with the mesh and the thickness.", "The moments are sizes, for each element's outermost atoms, however deep those lie. Each is within a sphere whose radius is about 0.4 of its atom's shortest bond, so a change in that bond at the face changes the value by that alone.", "The cut leaves half of one plane on each side, and a face that ends in a whole plane can have very different values.", "The cut breaks 25.6 Rh–Mn (2.60 to 2.61 Å), 19.2 Mn–Al (3.01 Å), 19.2 Rh–Rh (3.02 Å) and 12.8 Rh–Al (2.62 Å) bonds per nm², for the two new faces together.", "The slab is bare and stoichiometric. A learned potential (PET-OMat) chose its cut and starting positions, from which r²SCAN relaxed it. A reconstruction may have been missed, and no other thickness was tried.", "The remaining notes are on the crystal's structure and ground state.", "r²SCAN can give a metal moments that are too large, or that the real one lacks, and can choose the wrong order."], "values": {"surface_energy_J_per_m2": 2.45, "work_function_eV": 4.05, "tensile_surface_stress_averaged_over_directions_N_per_m": 2.4, "outer_atoms_move_out_from_slab_middle_A": {"Mn": -0.05}, "moment_within_spheres_of_topmost_atoms_μB": {"Mn": 4.15}, "their_moment_within_spheres_in_the_crystal_μB": {"Mn": 3.88}}, "structure": {"cell": {"a": 6.013}, "sites": [["Rh", "8c", 0.25, 0.25, 0.25], ["Mn", "4a", 0, 0, 0], ["Al", "4b", 0.5, 0.5, 0.5]], "relaxed_in": "r²SCAN", "starting_structure": "a calculated one from the Materials Project", "slab": {"atoms": 32, "thickness_A": 13.9, "surface_cell": {"a": 4.25, "b": 7.36, "gamma": 90.0}}}, "ground_state": {"method": "r²SCAN", "program": "dft", "energy_above_hull_meV_per_atom": 0, "magnetic_order": "antiferromagnetic"}, "notes_on_the_results": {"notes": ["Another cut of this face gives 2.44 J/m², as the mean of its two sides.", "Another cut of this face gives 2.54 J/m², as the mean of its two sides."]}, "run_times": {"this_property": ["The learned potential PET-OMat, first guess at the structure, which DFT may not use (8 atoms): 14 s on 4 vCPUs (AMD EPYC).", "The learned potential PET-OMat, screening and relaxations of candidate slabs, 3 runs (at most 96 atoms): from 20 s (1 face) to 67 s (8 faces) on 16 vCPUs, summing to 1.8 min.", "r²SCAN relaxation in a fixed cell, 5 runs (spin-polarised, cell with vacuum): from 32 s (16 atoms, 81 k-points, 4 steps) to 2.3 min (32 atoms, 45 k-points, 5 steps) on 16 vCPUs (AMD EPYC), summing to 5.5 min.", "r²SCAN single point, 8 runs (spin-polarised): from 17 s (8 atoms, 1,690 k-points) to 3.4 min (32 atoms, 104 k-points, cell with vacuum) on 16 vCPUs (AMD EPYC), summing to 11 min.", "r²SCAN single point (32 atoms, 104 k-points, spin-polarised, cell with vacuum): 3.2 min on 16 vCPUs (AMD EPYC).", "Together these used 5.7 vCPU-hours.", "These runs were for 5 cuts of its faces together."]}}